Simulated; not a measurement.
{"formula": "KAg5S3", "space_group": "P-62c", "property": "point defect", "of": {"defect": "S vacancy", "site": ["S", "6h", 0.0895, 0.8728, 0.25]}, "method": {"name": "HSE06 supercell at one k-point, with the atoms held where r²SCAN left them after a search in PBEsol, and corrected for its size", "program": "VASP 6.6.1, with our DFT code for the band gap and the permittivities, and pydefect 0.10.1 for the correction", "known_error": "Seven anion vacancies' levels were 0.5 eV from measured ones on average."}, "notes": ["The remaining notes are on the crystal's structure and ground state.", "r²SCAN puts Cu's and Ag's filled d levels too high, so such a compound's gap is typically 0.6 to 1.1 eV too narrow, and can close."], "caution": "Some of these results are doubtful; see the notes after them.", "values": {"host_band_gap_eV": 1.21, "stable_charges": [1, 0], "further_charges_may_be_stable": true, "transition_levels": [{"charges": "+1/0", "above_valence_band_eV": 0.32, "below_conduction_band_eV": 0.89}]}, "structure": {"cell": {"a": 13.358, "c": 7.929}, "sites": [["K", "2a", 0, 0, 0], ["K", "4f", "1/3", "2/3", 0.0006], ["Ag", "6g", 0.475, 0, 0], ["Ag", "6h", 0.3085, 0.0036, 0.25], ["Ag", "6h", 0.3574, 0.3579, 0.25], ["Ag", "12i", 0.1541, 0.8208, 0.0004], ["S", "6h", 0.0895, 0.8728, 0.25], ["S", "6h", 0.1167, 0.5397, 0.25], ["S", "6h", 0.449, 0.2239, 0.25]], "relaxed_in": "r²SCAN", "starting_structure": "a measured one from the Crystallography Open Database"}, "ground_state": {"method": "r²SCAN", "program": "our DFT code", "energy_above_hull_meV_per_atom": 0, "magnetic_order": "none"}, "notes_on_the_results": {"notes": ["Charges from +2 to 0 were calculated, in a supercell of 108 atoms whose images lie 13.4 Å apart. There, at one mean-value k-point, away from Γ, VASP relaxed eight defect structures with PBEsol, and then, with r²SCAN, the best at each charge that the defect held. A relaxation stops, often at its first step in the second functional, once it is predicted to gain under 4 meV more in the first or 8 meV in the second, and that gain is counted. One that runs out of steps may have up to 50 meV left. The size correction (after Kumagai and Oba) uses a static permittivity of 8.8 to 10.4 by axis. Of three sites it is on the one that is lowest at a charge of +2, by 0.01 and 0.02 eV in PBEsol. Its other charges were started only there, and on another site its levels may differ.", "VASP then ran HSE06 on two of the defect's structures and on the perfect cell, with the atoms held. Those are the states that were stable in r²SCAN or might become so, and the hybrid hasn't tested any other charge. The valence-band top is the perfect cell's highest level, moved by r²SCAN's step from its k-point to the true top, and the gap of 1.2 eV is HSE06's by our DFT code.", "As the Fermi level rises through the gap, the defect's charge goes from +1 to 0. (+1/0) lies 0.32 eV above the valence-band top and 0.89 eV below the conduction-band bottom. No negative state was found to be stable in the gap.", "Counting from the valence-band top, the study from r²SCAN's energies, in the same gap, has (+1/0) at 0.35 eV.", "At a charge of +1, with one unpaired electron and 68% of the atoms' spin on two S and four Ag, its 4 nearest Ag (at first 2.40 to 2.69 Å away) move by up to 0.2 Å outwards and 0.3 Å inwards. At a charge of 0, its 4 nearest Ag (at first 2.40 to 2.69 Å away) move by up to 0.1 Å outwards and 0.4 Å inwards.", "No run was made at a negative charge, since the search stops where PBEsol shows no level of the defect's own for more electrons, so such a state isn't ruled out."]}, "run_times": {"this_property": ["Our DFT code, r²SCAN single point (54 atoms, 12 k-points): 67 s on 4 vCPUs (Intel Xeon).", "Our DFT code, HSE06 single point, 2 runs (54 atoms, 12 k-points): 7.3 to 8.2 min each on 32 vCPUs (Intel Xeon).", "Our DFT code, r²SCAN single point with band energies (54 atoms, 36 k-points, bands at 4 k-points): 53 s on 16 vCPUs (Intel Xeon).", "Our DFT code, r²SCAN DFPT Γ-point phonons, permittivity and Born charges with their ground state (54 atoms, 36 k-points, 96-point k-mesh for the density and further k-points of its own for the field's response): 31 min on 16 vCPUs (Intel Xeon).", "pydefect, finite-size charge corrections, 9 runs: 2 to 3 s each on 4 vCPUs, summing to 26 s.", "Its runs, timed or not, include those on the perfect crystal, and the semilocal search for the defect's structures."]}}